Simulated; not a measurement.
{"formula": "Ba2Np3Se8", "space_group": "C2/m", "property": "effective masses", "method": {"name": "r²SCAN+rVV10 without spin–orbit coupling or phonons, as the bare bands' conductivity masses, averaged over each edge's carriers at 300 K", "program": "The DFT code and BoltzTraP2 26.3.1"}, "notes": ["A carrier's mass is the harmonic mean over directions.", "The distance to the next band is the least at one k-point, among the states within 0.1 eV of the edge.", "The moments are held in their order, which a real crystal may have lost at 300 K. Another order, even of nearly the same energy, can halve or double a heavy mass.", "Values are capped at 50 mₑ. A heavier mass is only rough, and the interpolation's noise can make it far too light.", "In reality an actinide's 5f bands are much changed by spin–orbit coupling and by correlation, which are left out, so the figures for any edge that is made of them are only a rough guide.", "The remaining notes are on the crystal's structure and ground state.", "A partly filled 5f shell has several states in r²SCAN, and a calculation can end in one that is up to 0.1 eV per atom above the lowest, with another gap and another ranking of the magnetic orders.", "The ground state's moments on neptunium are the spins alone, without the orbital moments that spin–orbit coupling brings. The real moments on neptunium, and their order, may be quite different, or they may vanish.", "r²SCAN puts the filled 5f levels of neptunium too high and the empty ones too low, so the real gap may be much wider than r²SCAN's.", "r²SCAN+rVV10 can choose the wrong magnetic order, or give one to a crystal that really has none."], "caution": "Some of these results are doubtful; see the notes after them.", "structure": {"cell": {"a": 15.341, "b": 8.467, "c": 7.252, "beta": 109.08}, "sites": [["Ba", "4i", 0.2712, 0, 0.8342], ["Np", "2a", 0, 0, 0], ["Np", "4h", 0, 0.2569, 0.5], ["Se", "4i", 0.1044, 0, 0.4058], ["Se", "4i", 0.3831, 0, 0.5262], ["Se", "8j", 0.1077, 0.2271, 0.8962]], "relaxed_in": "r²SCAN+rVV10", "starting_structure": "a calculated one from the Alexandria database"}, "values": {"electron_mass_mₑ": "over 50", "electron_masses_by_direction_mₑ": {"along b": 22, "at 3° from the normal to the ab plane": "over 50", "at 3° from a": "over 50"}, "electron_density_of_states_mass_mₑ": 22, "effective_density_of_conduction_states_at_300_K_per_cm3": 2.6e+21, "distance_to_the_next_conduction_band_of_its_spin_eV": 0.0, "hole_mass_mₑ": 13, "hole_masses_by_direction_mₑ": {"along b": 8.1, "at 16° from the normal to the bc plane": 12, "at 16° from c": 34}, "hole_density_of_states_mass_mₑ": 7.1, "effective_density_of_valence_states_at_300_K_per_cm3": 4.7e+20, "distance_to_the_next_valence_band_of_its_spin_eV": 0.06}, "ground_state": {"method": "r²SCAN+rVV10", "program": "dft", "energy_above_hull_meV_per_atom": 78, "magnetic_order": "antiferromagnetic"}, "notes_on_the_results": {"notes": ["Electrons: 21.6 mₑ along b, 330 at 3° from the normal to the ab plane and 720 at 3° from a, with a harmonic mean of 59. Their density-of-states mass, with all bands and valleys, is 22.2 mₑ. At the edge's own wavevector, the next band of its spin lies 0.01 eV higher. Among the states within 0.1 eV of the edge, that vertical distance falls to zero.", "HSE06 puts a band edge in another valley, so the masses may differ from these.", "The gap of these bands, 0.99 eV, is well under HSE06's, 1.91, so their edges may be other states than the real ones, or have other shapes.", "The magnetic cell is twice as large as the crystal's primitive cell. That folds the bands, so the next band can be the same one, brought from another wavevector.", "A check of the slopes at some points suggests that the interpolation makes the electrons about 10% too heavy."], "on_the_method": {"known_error": "We have no test on magnets or on bands as narrow as its electrons' and holes', whose masses depend strongly on the functional, and whose real carriers often hop as small polarons."}}, "run_times": {"this_property": ["r²SCAN+rVV10 single point with band energies, 6 runs (26 atoms, 64 k-points, spin-polarised): from 7.9 min (bands at 1 k-point) to 36 min (bands at 320 k-points) on 16 vCPUs (Intel Xeon), summing to 2.3 h.", "BoltzTraP2, band interpolation and Boltzmann transport (26 atoms, 32 bands, 265 irreducible k-points): 4 s on 4 vCPUs (AMD EPYC).", "Together these used 37 vCPU-hours."]}}